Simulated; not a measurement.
{"formula": "AgZnGaTe3", "space_group": "Cm", "property": "self-trapping of a carrier as a small polaron", "of": {"carrier": "hole"}, "method": {"name": "r²SCAN+rVV10 supercell at one k-point, searched from several distortions in PBEsol, with the carrier's self-interaction avoided by taking its energy from an orbital of the distorted, neutral cell and its forces from a run with a twentieth of it", "program": "VASP 6.6.1, with our DFT code for the permittivities", "known_error": "In 34 cases in oxides and halides, of which only three were free holes, it agreed with measurement on whether a carrier traps itself."}, "notes": ["A starting distortion around a single atom was calculated for Te and Ag, and for no other element.", "Only a few of the crystal's bonds and sites were distorted, so a trap elsewhere isn't ruled out.", "The values leave out spin–orbit coupling.", "The remaining notes are on the crystal's structure and ground state.", "r²SCAN+rVV10 puts Cu's and Ag's filled d levels too high, so such a compound's gap is typically 0.6 to 1.1 eV too narrow, and can close.", "With spin–orbit coupling a gap in r²SCAN+rVV10 is usually too narrow, so it needn't be nearer the real one than the gap without."], "values": {"trapping_energy_eV": 0.0}, "structure": {"cell": {"a": 14.475, "b": 4.325, "c": 6.264, "beta": 115.54}, "sites": [["Ag", "2a", 0, 0, 0], ["Zn", "2a", 0.3327, 0, 0.3272], ["Ga", "2a", 0.6645, 0, 0.6748], ["Te", "2a", 0.1719, 0, 0.4286], ["Te", "2a", 0.4971, 0, 0.7254], ["Te", "2a", 0.8269, 0, 0.0819]], "relaxed_in": "r²SCAN+rVV10", "starting_structure": "a calculated one, made by putting other elements into a structure from the Materials Project or the Crystallography Open Database and relaxing it with the learned potential PET-OMat"}, "ground_state": {"method": "r²SCAN+rVV10", "program": "our DFT code", "energy_above_hull_meV_per_atom": 17, "magnetic_order": "none"}, "notes_on_the_results": {"notes": ["The supercell has 48 atoms, and its images lie 10.7 Å apart. In that cell, at one mean-value k-point, away from Γ, VASP relaxed seven starting distortions with PBEsol, in which none bound the hole, and then the likeliest of them with r²SCAN+rVV10. In r²SCAN+rVV10, at that k-point, the undistorted cell's highest filled orbital is 64% on Te and 31% on Ag, counting only what lies within spheres about the atoms.", "No self-trapped hole was found. From the likeliest starting structure it spread too far to count as localised in both functionals, even when the forces that it exerts on the atoms were artificially increased. So the trapping energy is given as 0. A large polaron, wider than the cell, isn't ruled out."]}, "run_times": {"this_property": ["Our DFT code, r²SCAN single point, 2 runs (6 atoms): 7 s (48 k-points) and 25 s (192 k-points) on 4 vCPUs (Intel Xeon).", "Our DFT code, r²SCAN single point with band energies, 2 runs (6 atoms, 135 k-points): 16 s (bands at 16 k-points) and 43 s (bands at 204 k-points) on 4 vCPUs (Intel Xeon 6975P-C).", "Our DFT code, r²SCAN DFPT permittivity and Born charges with their ground state (6 atoms, 48 k-points): 2.8 min on 4 vCPUs (AMD EPYC 9R45).", "Our DFT code, r²SCAN DFPT Γ-point phonons with their ground state (6 atoms, 48 k-points): 9.1 min on 4 vCPUs (AMD EPYC 9R45).", "pydefect, finite-size charge corrections, 2 runs: 2 to 3 s each on 4 vCPUs (AMD EPYC)."]}}